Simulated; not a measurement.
{"formula": "Ag4ICl3", "space_group": "I-42m", "property": "relaxed structure and formation energy", "method": {"name": "r²SCAN+rVV10", "program": "dft"}, "notes": ["A learned potential took the relaxation's first steps, and DFT finished it. No distortion of lower symmetry was looked for, except any that an order of spins or orbitals brings, so the crystal may be unstable against one.", "The values with spin–orbit coupling rest on a further run, with no atom moved. All the others leave it out.", "The hull is built from a list of measured and predicted phases of these elements, in the same method. Most of those were relaxed by a learned potential and then loosely by DFT, which in a few left the potential's cell as it was.", "In our tests the cohesive energies of 22 transition metals missed by 0.4 eV per atom on average, and a compound carries its elements' errors in proportion.", "A label such as Cl1 counts that element's sites, in the structure's order.", "The formation energy is relative to fcc Ag, solid I₂ and Cl₂ molecules.", "Our list of phases has no other structure of this formula, so none was compared.", "r²SCAN+rVV10 puts Cu's and Ag's filled d levels too high, so such a compound's gap is typically 1 to 2 eV too narrow, and can close."], "structure": {"cell": {"a": 6.071, "c": 12.173}, "sites": [["Ag", "8i", 0.2339, 0.2339, 0.3674], ["I", "2a", 0, 0, 0], ["Cl", "2b", 0, 0, 0.5], ["Cl", "4d", 0, 0.5, 0.25]], "relaxed_in": "r²SCAN+rVV10", "before_relaxation": {"source": "a calculated one from the Open Quantum Materials Database", "space_group": "I-42m", "cell": {"a": 6.188, "c": 12.446}, "sites": [["Ag", "8i", 0.2377, 0.2377, 0.369], ["I", "2a", 0, 0, 0], ["Cl", "2b", 0, 0, 0.5], ["Cl", "4d", 0, 0.5, 0.25]]}}, "values": {"formation_energy_eV_per_atom": -0.496, "energy_above_hull_meV_per_atom": 76, "cohesive_energy_eV_per_atom": 2.75, "band_gap_eV": 1.56, "gap_is_direct": true, "least_direct_gap_eV": 1.56, "density_g_per_cm3": 4.92, "volume_Å3_per_atom": 28.04, "magnetic_order": "none", "formation_energy_with_spin_orbit_eV_per_atom": -0.489, "band_gap_with_spin_orbit_eV": 1.51, "least_direct_gap_with_spin_orbit_eV": 1.51, "dimensions_of_bonding": 3, "is_polar": false, "nearest_neighbours_Å": {"Ag–Cl": 2.58, "Ag–I": 2.8}, "neighbours": {"Ag": "3 Cl at 2.58 Å and 1 I at 2.80 Å [AgCl₃I tetrahedron, angles 106 to 113°]", "I": "4 Ag at 2.80 Å", "Cl1": "4 Ag at 2.58 Å", "Cl2": "4 Ag at 2.58 Å"}, "lowest_mixture_of_other_formulas": [{"formula": "AgCl", "space_group": "Fm-3m", "share_of_atoms": 0.75, "formation_energy_eV_per_atom": -0.673, "structure_is_from": "the Materials Project"}, {"formula": "AgI", "space_group": "P6_3mc", "share_of_atoms": 0.25, "formation_energy_eV_per_atom": -0.269, "structure_is_from": "the Materials Project"}], "energy_above_that_mixture_meV_per_atom": 76}, "notes_on_the_results": {"notes": ["Through its 1 I and 3 Cl, Ag shares corners with 12 Ag (Ag–Cl/I–Ag 102 to 113°).", "The relaxed crystal is itself among the listed phases, one from OQMD.", "No moments survive from a start with parallel spins.", "The band gap is direct, at Γ."], "on_the_method": {"known_error": "On compounds with a large volume per atom in our tests, it missed measured formation enthalpies by 0.06 eV per atom and volumes by 1.7% on average. Its competing phases and elements may have used any of our builds. Put on one zero, their energies agreed within 0.13 meV per atom in nine of ten, but about one magnetic run in fifty ended in another state."}}, "run_times": {"relaxation_and_ground_state": ["The learned potential PET-MAD, first guess at the structure, which DFT may not use (8 atoms): 10 s on 4 vCPUs (AMD EPYC).", "r²SCAN+rVV10 single point, 3 runs (8 atoms): from 16 s (200 k-points) to 27 s (36 k-points, spin-polarised) on 4 vCPUs (Intel Xeon), summing to 59 s.", "r²SCAN+rVV10 relaxation (8 atoms, 36 k-points, 4 steps): 15 s on 4 vCPUs (Intel Xeon).", "r²SCAN+rVV10 single point with band energies, 2 runs (8 atoms, 75 k-points): 11 s (bands at 3 k-points) and 23 s (bands at 49 k-points) on 4 vCPUs (Intel Xeon).", "r²SCAN+rVV10+SOC single point with band energies (8 atoms, 32 k-points, bands at 7 k-points): 44 s on 4 vCPUs (Intel Xeon).", "Together these used 11 vCPU-minutes."]}}